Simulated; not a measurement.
{"formula": "NbRh3", "space_group": "Pm-3m", "property": "relaxed structure and ground state", "method": {"name": "r²SCAN", "program": "VASP 6.6.1", "in_general": "The crystal is relaxed with density functional theory in VASP, a plane-wave PAW code, using r²SCAN, a meta-GGA functional, with spin. DFT starts from a learned potential's guess (PET-MAD or PET-OMat) where that lies near the starting structure, and from the starting structure too where the guess goes far. A few collinear magnetic orders are tried wherever a moment survives, and the relaxation keeps the starting symmetry unless such an order lowers it. All this is at 0 K, for perfectly ordered crystals, without zero-point energy, spin–orbit coupling, a Hubbard U or long-range dispersion forces. VASP gives the energies, forces and stresses, and our own optimiser moves the atoms and the cell, with the stress corrected for the finite cutoff."}, "structure": {"cell": {"a": 3.867}, "sites": [["Nb", "1a", 0, 0, 0], ["Rh", "3c", 0, 0.5, 0.5]], "relaxed_in": "r²SCAN", "starting_structure": "a measured one from the Crystallography Open Database", "before_relaxation": {"space_group": "Pm-3m", "cell": {"a": 3.857}, "sites": [["Nb", "1a", 0, 0, 0], ["Rh", "3c", 0, 0.5, 0.5]]}}, "values": {"volume_Å3_per_atom": 14.46, "density_g_per_cm3": 11.53, "formation_energy_eV_per_atom": -0.575, "cohesive_energy_eV_per_atom": 6.24, "band_gap_eV": 0.0, "magnetic_order": "none"}, "measured": ["Measured at an unlisted temperature: a = 3.857 Å (Transactions of the Metallurgical Society of AIME 230, 1250, 1964; COD 1539040). The relaxed volume is 0.8% larger."], "notes_on_the_results": {"notes": ["Relaxed NbRh₃: space group Pm-3m, 4 atoms in the primitive cell, 14.46 Å³ per atom, 11.53 g/cm³", "Neighbours: Nb has 12 Rh at 2.73 Å [cuboctahedron]. Rh has 4 Nb at 2.73 Å and 8 Rh at 2.73 Å [cuboctahedron]. The shortest Nb–Nb distance is 3.87 Å.", "Formation energy: −0.575 eV per atom, from bcc Nb (space group Im-3m) and fcc Rh (space group Fm-3m).", "Cohesive energy: 6.24 eV per atom, from free atoms. The elements' own are Nb 6.40, Rh 5.42. These all leave out spin–orbit coupling, which usually lowers a free atom's energy more than a bound one's, and so would probably lower the crystal's cohesive energy by up to about 0.16 eV per atom.", "Magnetism: no moments. No lower state came from starting with parallel spins. The first, coarse run had moments, which died in the relaxation.", "Band gap (r²SCAN): none, so it is a metal. The density of states at the Fermi level, averaged over about 0.1 eV, is 0.50 per eV per atom."]}, "run_times": {"this_calculation": ["VASP, r²SCAN single point, 3 runs (4 atoms, light settings): from 50 s (5×5×5 k-mesh, spin-polarised) to 1.9 min (500 k-points) on 4 vCPUs, summing to 3.8 min.", "The learned potential PET-OMat, finite-difference Hessian to precondition DFT's relaxation, 3 runs (4 atoms): 6 to 9 s each on 4 vCPUs (AMD EPYC), summing to 22 s.", "VASP, r²SCAN relaxation, 2 runs (4 atoms, 500 k-points, spin-polarised, 2 steps): 2.4 to 2.5 min each on 4 vCPUs (Intel Xeon).", "VASP, r²SCAN relaxation (4 atoms, 2,048 k-points, 2 steps): 81 s on 16 vCPUs (Intel Xeon).", "VASP, r²SCAN single point with band energies (4 atoms, 686 k-points, bands at 85 k-points): 2.0 min on 4 vCPUs (AMD EPYC).", "Together these used 66 vCPU-minutes."]}}